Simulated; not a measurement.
{"formula": "CrPt5", "space_group": "Cmmm", "property": "magnetic moments under pressure", "method": {"name": "r²SCAN, from cells of slightly less and more volume with the shape and atoms relaxed, at 0 K", "program": "dft", "known_error": "In our tests of r²SCAN on three strongly magnetic metals, the net moment's fall with pressure was within 12% of the measured one in two of them, but three times too small in YFe₂, and in 29 crystals whose d ln m/d ln V was 1 or more, another meta-GGA found no magnetic order in half, and typically differed by a factor of two in the rest."}, "notes": ["The values leave out spin–orbit coupling.", "The remaining notes are on the crystal's structure and ground state.", "r²SCAN can give a metal moments that are too large, or that the real one lacks, and can choose the wrong order."], "structure": {"cell": {"a": 3.86, "b": 11.829, "c": 3.937}, "sites": [["Cr", "2a", 0, 0, 0], ["Pt", "2c", 0.5, 0, 0.5], ["Pt", "4i", 0, 0.3407, 0], ["Pt", "4j", 0, 0.1662, 0.5]], "relaxed_in": "r²SCAN", "starting_structure": "a calculated one from the Alexandria database"}, "values": {"log_moment_slope_with_log_volume": 0.85, "hydrostatic_bulk_modulus_GPa": 245}, "ground_state": {"method": "r²SCAN", "program": "dft", "energy_above_hull_meV_per_atom": 0, "magnetic_order": "antiferromagnetic"}, "notes_on_the_results": {"notes": ["With 2% less and more volume (steps of 0.02 in ln V), and the shape and atoms relaxed, in the same magnetic order, the pressure changes by +5.16 and −4.63 GPa, which is a bulk modulus of 245 GPa. Each 1% of volume changes a by 0.30%, b by 0.37% and c by 0.33%.", "The integral of the spin density's size, which is 0.65 μB per atom, changes by −1.75% when squeezed and by +1.66% when stretched, so d ln m/d ln V is 0.85."]}, "run_times": {"this_property": ["r²SCAN relaxation in a fixed cell, 6 runs (12 atoms, 486 k-points, spin-polarised): from 20 s (1 step) to 41 s (3 steps) on 16 vCPUs, summing to 2.6 min."]}}